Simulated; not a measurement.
{"formula": "Sr6MgW4O18", "space_group": "P1", "property": "magnetic ground state among collinear orders", "method": {"name": "r²SCAN+U (U = 3 eV on W)", "program": "dft", "known_error": "On oxides and halides with a U in our tests, it told rightly whether a magnet has a net moment or is an antiferromagnet in 158 of 184, missed measured ordered moments by 0.3 μB on average, and gave an order to 10 of 11 that really have none. Its competing phases and elements may have used any of our builds. Put on one zero, their energies agreed within 0.13 meV per atom in nine of ten, but about one magnetic run in fifty ended in another state."}, "notes": ["The moments are spins alone, and a site's is that within a sphere whose radius is about 0.4 of its atom's shortest bond. That holds only a third to three quarters of a 4d or 5d ion's spin.", "A label such as W2 counts that element's sites, in the structure's order.", "The values with spin–orbit coupling rest on a further run, with no atom moved and the spins started along c. All the others leave it out.", "The gap in r²SCAN+U may be too narrow, but a U on Mo or W can also open a gap in a crystal that is really a metal.", "The magnetic orders were compared without spin–orbit coupling, which is strong on W, and can change which is lowest.", "A U can give moments to a compound with one d electron that really has none, as it does the metal SrVO₃, and VO₂, whose ions really pair."], "caution": "Some of these results are doubtful; see the notes after them.", "values": {"magnetic_order": "ferrimagnetic", "kind_of_order_is_decided_in_this_method": true, "net_moment_μB_per_formula_unit": 0.0, "site_moments_μB": {"W2": 0.37, "W3": -0.37, "O6": 0.05, "O10": 0.05, "O13": -0.04}, "with_spin_orbit": {"sizes_of_spin_moments_μB": {"W": {"from": 0.0, "to": 0.36}}}, "without_it_on_the_same_k_points": {"sizes_of_spin_moments_μB": {"W": {"from": 0.0, "to": 0.37}}}, "list_of_orders": [{"order": "spins opposed in all of the W2–W3 pairs at 4.60 Å, none at 5.52 Å, all at 5.58 Å and all at 6.25 Å", "energy_meV_per_magnetic_atom": -1.3}, {"order": "spins opposed in all of the W2–W3 pairs at 4.60 Å, none at 5.52 Å, all at 5.58 Å and none at 6.25 Å", "energy_meV_per_magnetic_atom": -1.3}, {"order": "spins opposed in all of the W2–W3 pairs at 4.60 Å, none at 5.52 Å, none at 5.58 Å and all at 6.25 Å", "energy_meV_per_magnetic_atom": -1.3}, {"order": "the ground state's order (spins opposed in all of the W2–W3 pairs at 4.60 Å, all at 5.52 Å, all at 5.58 Å and all at 6.25 Å)", "energy_meV_per_magnetic_atom": -1.3}, {"order": "parallel spins", "energy_meV_per_magnetic_atom": 0}]}, "structure": {"cell": {"a": 6.807, "b": 7.147, "c": 8.96, "alpha": 78.31, "beta": 79.19, "gamma": 85.99}, "sites": [["Sr", "1a", 0, 0, 0], ["Sr", "1a", 0.1011, 0.9111, 0.5219], ["Sr", "1a", 0.2583, 0.3801, 0.2564], ["Sr", "1a", 0.4357, 0.2125, 0.7611], ["Sr", "1a", 0.6226, 0.6235, 0.4462], ["Sr", "1a", 0.7555, 0.5055, 0.0221], ["Mg", "1a", 0.6294, 0.7957, 0.768], ["W", "1a", 0.0116, 0.4344, 0.6381], ["W", "1a", 0.217, 0.6228, 0.8411], ["W", "1a", 0.5129, 0.9362, 0.137], ["W", "1a", 0.6882, 0.1003, 0.3608], ["O", "1a", 0.0111, 0.5929, 0.4504], ["O", "1a", 0.0852, 0.6167, 0.0402], ["O", "1a", 0.0804, 0.3456, 0.8521], ["O", "1a", 0.1483, 0.2318, 0.5745], ["O", "1a", 0.2868, 0.5682, 0.6293], ["O", "1a", 0.3065, 0.8808, 0.7786], ["O", "1a", 0.3107, 0.0854, 0.0618], ["O", "1a", 0.4225, 0.966, 0.3634], ["O", "1a", 0.4878, 0.6684, 0.1926], ["O", "1a", 0.4858, 0.5513, 0.8713], ["O", "1a", 0.5467, 0.3001, 0.4277], ["O", "1a", 0.6248, 0.2042, 0.1492], ["O", "1a", 0.6719, 0.9257, 0.9292], ["O", "1a", 0.703, 0.9333, 0.5492], ["O", "1a", 0.7576, 0.366, 0.6741], ["O", "1a", 0.7709, 0.8863, 0.2401], ["O", "1a", 0.932, 0.6733, 0.7524], ["O", "1a", 0.9422, 0.1828, 0.3143]], "relaxed_in": "r²SCAN+U (U = 3 eV on W)", "starting_structure": "a calculated one from the Alexandria database"}, "ground_state": {"method": "r²SCAN+U", "program": "dft", "energy_above_hull_meV_per_atom": 110}, "notes_on_the_results": {"notes": ["By their coarse meshes of k-points, the list's energies can be several meV off.", "The lowest calculated mixture of competing phases rests on the fitted energy of W, with which that metal's compounds are usually off by 0.1 eV for each of its atoms, and seldom by over 0.3. Alloys and other metal-rich compounds of W are left out in r²SCAN+U, and one of them might lower the mixture.", "Its opposed W moments are equal, as in an antiferromagnet, and it counts as ferrimagnetic only because no symmetry relates their sites. Spins are opposed in all of the W2–W3 pairs at 4.60 Å and in all at 5.52 Å.", "This is the lowest state found from 17 collinear starts. The list's distances and energies, per magnetic atom, are from rougher runs with fewer k-points, on the structure relaxed from parallel spins. With the full k-points, and relaxed only where that promised a gain, this state lies 1.3 meV per magnetic atom below parallel spins. Relaxing this order promised next to no gain, so its structure is the one to which the parallel start relaxed. The list leaves out further states, from −1.3 up. The atoms that count as magnetic here are half of the W.", "The electrons with a U may settle in several states, and this is the lowest that a search found in this cell."]}}